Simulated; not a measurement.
{"formula": "LiCu6Al", "space_group": "P-6m2", "property": "orbital make-up of the electronic states", "method": {"name": "r²SCAN, with Löwdin's projections of the states", "program": "our DFT code", "known_error": "In our tests on 61 crystals, our DFT code and VASP agreed within 0.05 eV on a centre and 1 point on a share nine times in ten, but another choice of orbitals often changes a share by 10 to 60% of itself, and typically moves a centre by 0.1 eV, or by 0.3 for an early metal's d and 0.7 for a metal's p."}, "notes": ["Our DFT code projects the states on free atoms' orbitals, made orthogonal by Löwdin's method, and our own script averages over energy, so counts and shares are approximate.", "A shell's centre is the mean energy of the middle 80% of its filled states, over all its element's atoms, and its marks are the means around their 10% and 90% points. Its count includes its share of the bonds, so a formally empty shell has one too.", "Energies are from the Fermi level, and states are counted down to −12 eV, or −17 for Al 3p. A shell may have gaps between its marks, so its centre is a mean and needn't be a level. Weight in a distant band can pull a mark far out, and the centre too.", "Densities of states are of both spins, and are converged to about 5%, except beside narrow peaks and in dips. Those at the Fermi level are averaged over about 0.1 eV, so beside a steep edge they take in its tail."], "caution": "Some of these results are doubtful; see the notes after them.", "values": {"filled_shells": {"Cu 3d": {"electrons_per_atom": 9.8, "centre_eV": -3.23, "lower_mark_eV": -4.5, "upper_mark_eV": -2.1}, "Al 3p": {"electrons_per_atom": 3.0, "centre_eV": -3.88, "lower_mark_eV": -6.8, "upper_mark_eV": -0.6}}, "states_at_the_fermi_level_per_eV_per_atom": 0.25, "mean_states_per_eV_per_atom_in_ranges_from_the_fermi_level": {"−1.5 to 0 eV": 0.3, "−0.3 to 0 eV": 0.28, "0 to 0.3 eV": 0.22, "0 to 1.5 eV": 0.26}, "shares_at_the_fermi_level_percent": {"Cu 3d": 25, "Al 3p": 21, "the rest": 54}, "states_at_the_fermi_level_per_eV_per_atom_of_its_element": {"Cu 3d": 0.083, "Al 3p": 0.42}}, "structure": {"cell": {"a": 5.108, "c": 4.19}, "sites": [["Li", "1a", 0, 0, 0], ["Cu", "3j", 0.5015, 0.4985, 0], ["Cu", "3k", 0.8319, 0.1681, 0.5], ["Al", "1d", "1/3", "2/3", 0.5]], "relaxed_in": "r²SCAN", "starting_structure": "a calculated one from the Alexandria database"}, "ground_state": {"method": "r²SCAN", "program": "our DFT code", "energy_above_hull_meV_per_atom": 0, "magnetic_order": "none"}, "notes_on_the_results": {"notes": ["Within 1.5 eV of the Fermi level the density of states, per eV and atom and averaged over about 0.1 eV, is highest (0.39) at −0.65 eV. Within 1.5 eV of the Fermi level it is lowest (0.21) at +0.15 eV.", "The rest of the states lies in shells that aren't named, such as most elements' outer s, or in no orbital, as between the atoms. At the Fermi level it is so large that the named shells are a poor description. Most metals' empty p shells aren't projected on, so their neighbours' counts and shares take in part of that weight."]}, "run_times": {"this_property": ["Our DFT code, r²SCAN single point with density of states (8 atoms, 576 k-points, 3,600-point k-mesh for the density of states): 40 s on 4 vCPUs (AMD EPYC)."]}}